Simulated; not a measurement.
{"formula": "Au2ZrGa", "space_group": "I4/mmm", "property": "orbital make-up of the electronic states", "method": {"name": "r²SCAN, with Löwdin's projections of the states", "program": "our DFT code", "known_error": "In our tests on 61 crystals, our DFT code and VASP agreed within 0.05 eV on a centre and 1 point on a share nine times in ten, but another choice of orbitals often changes a share by 10 to 60% of itself, and typically moves a centre by 0.1 eV, or by 0.3 for an early metal's d and 0.7 for a metal's p."}, "notes": ["Our DFT code projects the states on free atoms' orbitals, made orthogonal by Löwdin's method, and our own script averages over energy, so counts and shares are approximate.", "A shell's centre is the mean energy of the middle 80% of its filled states, over all its element's atoms, and its marks are the means around their 10% and 90% points. Its count includes its share of the bonds, so a formally empty shell has one too.", "Energies are from the Fermi level, and states are counted down to −12 eV, or −17 for Zr 4d, Ga 4s and Ga 4p. A shell may have gaps between its marks, so its centre is a mean and needn't be a level. Weight in a distant band can pull a mark far out, and the centre too.", "Densities of states are of both spins, and are converged to about 5%, except beside narrow peaks and in dips. Those at the Fermi level are averaged over about 0.1 eV, so beside a steep edge they take in its tail.", "The rest of the states lies in shells that aren't named, such as most elements' outer s, or in no orbital, as between the atoms. Most metals' empty p shells aren't projected on, so their neighbours' counts and shares take in part of that weight.", "These states are calculated without spin–orbit coupling, which would split Au 5d."], "structure": {"cell": {"a": 4.3, "c": 7.859}, "sites": [["Au", "4d", 0, 0.5, 0.25], ["Zr", "2a", 0, 0, 0], ["Ga", "2b", 0, 0, 0.5]], "relaxed_in": "r²SCAN", "starting_structure": "a calculated one from the Alexandria database"}, "values": {"filled_shells": {"Au 5d": {"electrons_per_atom": 9.6, "centre_eV": -5.24, "lower_mark_eV": -6.4, "upper_mark_eV": -3.6}, "Zr 4d": {"electrons_per_atom": 3.1, "centre_eV": -2.91, "lower_mark_eV": -6.7, "upper_mark_eV": -0.4}, "Ga 4s": {"electrons_per_atom": 1.3, "centre_eV": -6.62, "lower_mark_eV": -9.1, "upper_mark_eV": -1.6}, "Ga 4p": {"electrons_per_atom": 2.5, "centre_eV": -3.55, "lower_mark_eV": -7.0, "upper_mark_eV": -0.8}}, "states_at_the_fermi_level_per_eV_per_atom": 0.46, "mean_states_per_eV_per_atom_in_ranges_from_the_fermi_level": {"−1.5 to 0 eV": 0.46, "−0.3 to 0 eV": 0.44, "0 to 0.3 eV": 0.38, "0 to 1.5 eV": 0.52}, "shares_at_the_fermi_level_percent": {"Zr 4d": 48, "Ga 4p": 16, "Au 5d": 11, "Ga 4s": 6, "the rest": 18}, "states_at_the_fermi_level_per_eV_per_atom_of_its_element": {"Au 5d": 0.1, "Zr 4d": 0.88, "Ga 4s": 0.11, "Ga 4p": 0.29}}, "ground_state": {"method": "r²SCAN", "program": "our DFT code", "energy_above_hull_meV_per_atom": 90, "magnetic_order": "none"}, "notes_on_the_results": {"notes": ["Within 1.5 eV of the Fermi level the density of states, per eV and atom and averaged over about 0.1 eV, is highest (0.81) at the upper end of that range. Within 1.5 eV of the Fermi level it is lowest (0.32) at −0.40 eV."]}, "run_times": {"this_property": ["Our DFT code, r²SCAN single point with density of states (4 atoms, 10×10×10 k-mesh, 17×17×17 k-mesh for the density of states): 29 s on 4 vCPUs (Intel Xeon)."]}}